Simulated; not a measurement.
{"formula": "Ti3O5(OH)2", "space_group": "C2/m", "property": "lattice thermal conductivity", "of": {"temperature_K": 300}, "method": {"name": "harmonic phonons by finite displacements in r²SCAN+rVV10", "program": "Our DFT code for the forces and phonopy 4.13 for the interpolation, with our own scripts for the force constants and sums", "known_error": "In our tests of r²SCAN, 11 of 136 crystals with a measured structure had an imaginary mode, and in 7 crystals whose lowest mode was at 20i to 73i cm⁻¹, VASP's lay within 9 cm⁻¹ of it."}, "notes": ["Wavevectors q are in the reciprocal axes of the conventional cell.", "The remaining notes are on the crystal's structure and ground state.", "In a wide-gap oxide of Ti, V, Nb, Ta, Mo or W, the gap in r²SCAN+rVV10 is typically 0 to 15% below the measured edge of absorption, by our tests."], "values": {"conductivity_W_per_m_K": null}, "structure": {"cell": {"a": 15.793, "b": 3.724, "c": 9.412, "beta": 98.29}, "sites": [["Ti", "4i", 0.1229, 0, 0.349], ["Ti", "4i", 0.1736, 0, 0.0172], ["Ti", "4i", 0.2286, 0, 0.7162], ["O", "4i", 0.0131, 0, 0.3581], ["O", "4i", 0.0779, 0, 0.1165], ["O", "4i", 0.133, 0, 0.8322], ["O", "4i", 0.1695, 0, 0.545], ["O", "4i", 0.2393, 0, 0.244], ["O", "4i", 0.2936, 0, 0.9545], ["O", "4i", 0.3467, 0, 0.6699], ["H", "4i", 0.0163, 0, 0.104], ["H", "4i", 0.044, 0, 0.6983]], "relaxed_in": "r²SCAN+rVV10", "starting_structure": "a calculated one from the Materials Project"}, "ground_state": {"method": "r²SCAN+rVV10", "program": "our DFT code", "energy_above_hull_meV_per_atom": 89, "magnetic_order": "none"}, "notes_on_the_results": {"notes": ["No conductivity was calculated, since the Boltzmann equation needs every phonon to be real.", "There are imaginary modes at 6 of the 6 wavevectors that were calculated. The lowest calculated mode is 300i cm⁻¹ at q = (1, 0, 1/2). It has 99% of its kinetic energy on H, and moves the atoms mostly along b. H moves furthest. So the crystal would distort at 0 K, unless zero-point motion prevents it. Heat can make such a structure stable, which harmonic phonons can't show.", "The remaining notes are on the crystal's structure and ground state.", "Another structure of this formula, one from the Materials Project in space group Cm, lies 38 meV per atom below the crystal."]}, "run_times": {"this_property": ["Our DFT code, r²SCAN+rVV10 single point (24 atoms, 48 k-points): 15 s on 4 vCPUs (AMD EPYC).", "Our DFT code, r²SCAN+rVV10 single point, 194 runs: from 7 s (24 atoms, 48 k-points) to 31 s (48 atoms, 24 k-points) on 16 vCPUs, summing to 57 min.", "Our DFT code, r²SCAN DFPT permittivity and Born charges with their ground state (24 atoms, 36 k-points, further k-points of its own for the field's response): 10 s on 16 vCPUs (AMD EPYC).", "phonopy, phonon spectrum and thermal properties from given force constants (24 atoms): 11 s on 4 vCPUs (AMD EPYC).", "phonopy, phonon density of states from given force constants (24 atoms): 5 s on 4 vCPUs (AMD EPYC).", "Together these used 15 vCPU-hours."]}}